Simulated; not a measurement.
{"formula": "Cs2PdSb2", "space_group": "Cmcm", "property": "Mössbauer parameters", "of": {"nucleus": "121Sb"}, "method": {"name": "r²SCAN+rVV10", "program": "dft", "known_error": "In our tests its isomer shifts missed 16 measured ones by 0.5 mm/s on average, and its quadrupole couplings missed 83 measured ones of various elements, three of them Sb's, by 10% in the median."}, "notes": ["The parameters are for atoms at rest. Velocities are for the γ ray of 37.13 keV. The coupling is eQVzz, for the ground level's tabulated quadrupole moment Q of −543 mb (Stone, IAEA, INDC(NDS)-0833, 2021).", "The isomer shift is against InSb, from the density at the nucleus by a straight line that is fitted to the measured shifts of 16 sites. In our tests that line put InSb itself at +0.47 mm/s, and not at zero. How well it ranks similar crystals hasn't been tested.", "Spin–orbit coupling is left out, which can move the gradients at and beside Sb. In our tests it moved some heavy elements' by next to nothing, and Bi's in Bi₂Se₃ by over half.", "The remaining notes are on the crystal's structure and ground state.", "Without spin–orbit coupling, a narrow gap in r²SCAN+rVV10 of a compound of Sb, Te, Hg or Tl can be too wide as well as too narrow."], "structure": {"cell": {"a": 7.532, "b": 15.06, "c": 6.772}, "sites": [["Cs", "4c", 0, 0.1988, 0.25], ["Cs", "4c", 0, 0.6036, 0.25], ["Pd", "4a", 0, 0, 0], ["Sb", "8g", 0.1851, 0.8992, 0.25]], "relaxed_in": "r²SCAN+rVV10", "starting_structure": "a calculated one from the Materials Project"}, "values": {"sites": {"Sb": {"isomer_shift_mm_per_s": 0.02, "quadrupole_coupling_mm_per_s": -9.88, "Vzz_1e21_V_per_m2": 22.5, "asymmetry": 0.08, "Vzz_axis": "at 73° to its shortest bond (to Pd)"}}}, "ground_state": {"method": "r²SCAN+rVV10", "program": "dft", "energy_above_hull_meV_per_atom": 0, "magnetic_order": "none"}, "notes_on_the_results": {"notes": ["By Löwdin's projections, Sb's valence shell holds 1.62 s and 3.53 p electrons, of which the p orbital along the axis of Vzz holds 1.00 electrons, and the two across it 1.27 each on average. These counts move charge from anions to cations, so they compare only between sites with like neighbours, and to about 0.03 electron. In our tests such counts followed large changes of a gradient, but not always those of about 10%. In a few test crystals an s electron was worth about −19 mm/s of shift, and a p electron +1."]}, "run_times": {"this_property": ["r²SCAN+rVV10 single point with electric field gradients (10 atoms, 96 k-points): 25 s on 4 vCPUs (AMD EPYC).", "r²SCAN+rVV10 single point (10 atoms, 96 k-points): 33 s on 4 vCPUs (AMD EPYC).", "Together these used 3.9 vCPU-minutes."]}}